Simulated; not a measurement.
{"formula": "TiTa2Se4S2", "space_group": "P3m1", "property": "electric field gradients and quadrupole couplings", "method": {"name": "r²SCAN+rVV10", "program": "dft", "known_error": "In our tests on 74 crystals, none a known magnet or with a U, 83 quadrupole couplings lay typically 10% from the measured ones, but small ones can be far off, and in four salts with nearly degenerate d orbitals Fe's Mössbauer splittings were mostly 1.6 to 3 times too large."}, "notes": ["The gradients are for atoms at rest. Vzz is the tensor's principal value of largest size. A coupling is the size of eQVzz/h, for the isotope's tabulated quadrupole moment Q (Stone, IAEA, INDC(NDS)-0833, 2021). A site's number counts its element's sites in the structure's order.", "Spin–orbit coupling is left out, which can move the gradients at and beside Ta. In our tests it moved some heavy elements' by next to nothing, and Bi's in Bi₂Se₃ by over half.", "The gradients are those of the magnetic state, whose order, uneven filling of the orbitals or slight distortion can give a site a gradient or an asymmetry that the structure's symmetry forbids. Where it makes a site's atoms differ, the largest is given. An NQR line leaves out the hyperfine field of that order, which would split it.", "The remaining notes are on the crystal's structure and ground state.", "The magnetic orders were compared without spin–orbit coupling, which is strong on Ta, and can change which is lowest.", "r²SCAN+rVV10 can give a metal moments that are too large, or that the real one lacks, and can choose the wrong order."], "caution": "The crystal's structure or ground state is in some doubt; see the notes after the results.", "structure": {"cell": {"a": 3.418, "c": 19.563}, "sites": [["Ti", "1a", 0, 0, 0], ["Ta", "1a", 0, 0, 0.3456], ["Ta", "1b", "1/3", "2/3", 0.6807], ["Se", "1a", 0, 0, 0.5948], ["Se", "1a", 0, 0, 0.7663], ["Se", "1b", "1/3", "2/3", 0.26], ["Se", "1b", "1/3", "2/3", 0.4315], ["S", "1b", "1/3", "2/3", 0.0753], ["S", "1b", "1/3", "2/3", 0.9243]], "relaxed_in": "r²SCAN+rVV10", "starting_structure": "a calculated one from the Alexandria database"}, "values": {"sites": {"Ti": {"Vzz_1e21_V_per_m2": -4.91, "asymmetry": 0.0, "Vzz_axis": "along c", "isotope": "49Ti", "quadrupole_coupling_size_MHz": 29.3, "highest_NQR_line_MHz": 6.28}, "Ta1": {"Vzz_1e21_V_per_m2": -17.9, "asymmetry": 0.0, "isotope": "181Ta", "quadrupole_coupling_size_MHz": 1371, "highest_NQR_line_MHz": 294}, "Ta2": {"Vzz_1e21_V_per_m2": -18.0, "asymmetry": 0.0, "isotope": "181Ta", "quadrupole_coupling_size_MHz": 1380, "highest_NQR_line_MHz": 296}, "Se1": {"Vzz_1e21_V_per_m2": -5.35, "asymmetry": 0.0}, "Se2": {"Vzz_1e21_V_per_m2": -4.95, "asymmetry": 0.0}, "Se3": {"Vzz_1e21_V_per_m2": -5.29, "asymmetry": 0.0}, "Se4": {"Vzz_1e21_V_per_m2": -5.29, "asymmetry": 0.0}, "S1": {"Vzz_1e21_V_per_m2": -4.02, "asymmetry": 0.0, "isotope": "33S", "quadrupole_coupling_size_MHz": 6.74, "highest_NQR_line_MHz": 3.37}, "S2": {"Vzz_1e21_V_per_m2": -4.14, "asymmetry": 0.0, "isotope": "33S", "quadrupole_coupling_size_MHz": 6.95, "highest_NQR_line_MHz": 3.48}}}, "ground_state": {"method": "r²SCAN+rVV10", "program": "dft", "energy_above_hull_meV_per_atom": 95, "magnetic_order": "ferromagnetic", "kind_of_order_is_decided_in_this_method": false}, "notes_on_the_results": {"notes": ["At Ta1, Ta2, Se1, Se2, Se3, Se4, S1 and S2, a coarser mesh of k-points may change the gradient by up to a quarter, or by 0.04 × 10²¹ V/m² where it is small.", "The remaining notes are on the crystal's structure and ground state.", "The magnetic order is undecided, since the lowest states are too close to rank with confidence."]}, "run_times": {"this_property": ["r²SCAN+rVV10 single point with electric field gradients, 3 runs (9 atoms, spin-polarised): from 69 s (1,444 k-points) to 6.5 min (2,304 k-points) on 16 vCPUs (AMD EPYC), summing to 11 min."]}}